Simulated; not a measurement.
{"formula": "CaV4O9", "space_group": "P4/n", "property": "Bader charges", "method": {"name": "r²SCAN+U (U = 1 eV on V), with Bader's analysis of the density", "program": "our DFT code", "known_error": "In our tests on over 100 crystals, our DFT code's and VASP's mean charges of an element differed by 0.01 e in the median, and by about 0.3 e at most, in perchlorates, where our DFT code's match a calculation with all the electrons."}, "notes": ["Sites are numbered by element in the order of the structure's list, and are given only where an element's atoms differ by 0.05 e or more.", "A Bader charge is not an oxidation state: in a salt it's usually smaller, and in an alloy it also counts how the atoms share the space.", "Our own script averages the atoms' charges, and gives any maximum of the density on a bond between two like atoms of a non-metal or metalloid to those atoms.", "The remaining notes are on the crystal's structure and ground state.", "r²SCAN+U can choose the wrong magnetic order, or give one to a crystal that really has none.", "A U can give moments to a compound with one d electron that really has none, as it does the metal SrVO₃, and VO₂, whose ions really pair."], "caution": "The crystal's structure or ground state is in some doubt; see the notes after the results.", "structure": {"origin_choice": 2, "cell": {"a": 8.303, "c": 5.007}, "sites": [["Ca", "2c", 0.25, 0.25, 0.3361], ["V", "8g", 0.0367, 0.6589, 0.1306], ["O", "2a", 0.25, 0.75, 0], ["O", "8g", 0.0002, 0.3227, 0.5552], ["O", "8g", 0.0434, 0.1431, 0.0334]], "relaxed_in": "r²SCAN+U (U = 1 eV on V)", "starting_structure": "a measured one from the Crystallography Open Database"}, "values": {"mean_charges_e": {"Ca": 1.66, "V": 2.11, "O": -1.12}, "charges_of_unlike_sites_e": {"O1": -1.29, "O2": -0.94, "O3": -1.25}, "mean_basin_volumes_Å3": {"Ca": 11.4, "V": 8.0, "O": 14.4}}, "ground_state": {"method": "r²SCAN+U", "program": "our DFT code", "energy_above_hull_meV_per_atom": 6, "magnetic_order": "antiferromagnetic", "kind_of_order_is_decided_in_this_method": false}, "notes_on_the_results": {"notes": ["The remaining notes are on the crystal's structure and ground state.", "Learned potentials relaxed some other structures of this formula and put them higher, and DFT didn't calculate them, so one may still be lower.", "The magnetic order is undecided, since the lowest states are too close to rank with confidence."]}, "run_times": {"this_property": ["Our DFT code, r²SCAN+U single point with Bader charges (56 atoms, 64 k-points, spin-polarised): 2.2 min on 16 vCPUs (Intel Xeon)."]}}